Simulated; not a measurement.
{"formula": "TlNO2", "space_group": "P3_121", "property": "Raman spectrum", "method": {"name": "harmonic modes at Γ, from force constants, Born charges and Raman tensors by perturbation theory in r²SCAN, with Placzek's formula for a powder's areas at 532 nm and 300 K, off resonance", "program": "The DFT code, with our own scripts for the modes, their symmetries and their areas", "known_error": "In our tests on 40 insulators, half of 110 measured Raman lines were met within 1.4%, and nine in ten within 7%; the line of largest area was the one that is measured strongest in 8 of 10 crystals (whose spectra we took from memory), and no efficiency was set against a measured one."}, "notes": ["Strongest means of largest area. Widths aren't calculated, and a narrow line may stand taller.", "Only a few kinds of bond are examined in naming a mode's motion, so it may also stretch others.", "Polar modes are given at their transverse frequencies, with only the Raman area that is scattered within about 15 cm⁻¹ of those. Their longitudinal and oblique waves scatter at other frequencies, and are left out of the lines, the total and the shares.", "The vibrations are calculated without spin–orbit coupling, which can shift them with such heavy atoms.", "Stability away from Γ wasn't calculated.", "The remaining notes are on the crystal's structure and ground state.", "The gap in r²SCAN is typically 20 to 30% too narrow, by our tests."], "caution": "Some of these results are doubtful; see the notes after them.", "values": {"lines_allowed_by_symmetry": 16, "strongest_line_cm-1": 216, "strongest_line_percent_of_area": 21, "strongest_line_efficiency_1e-9_per_cm_per_sr": 500, "total_efficiency_1e-9_per_cm_per_sr": 2400, "lines": [{"frequency_cm-1": 40, "symmetry": "E", "area_percent_of_strongest": null, "kinetic_energy_and_motion": "Tl 97%"}, {"frequency_cm-1": 42, "symmetry": "E", "area_percent_of_strongest": null, "kinetic_energy_and_motion": "Tl 96%"}, {"frequency_cm-1": 48, "symmetry": "A1", "area_percent_of_strongest": null, "kinetic_energy_and_motion": "Tl 100%"}, {"frequency_cm-1": 72, "symmetry": "E", "area_percent_of_strongest": 8, "kinetic_energy_and_motion": "O 55%, N 25%, Tl 21%; shifts NO₂ groups"}, {"frequency_cm-1": 97, "symmetry": "E", "area_percent_of_strongest": 45, "kinetic_energy_and_motion": "O 94%; turns NO₂ groups"}, {"frequency_cm-1": 105, "symmetry": "A1", "area_percent_of_strongest": 56, "kinetic_energy_and_motion": "O 77%, N 23%; shifts NO₂ groups"}, {"frequency_cm-1": 113, "symmetry": "E", "area_percent_of_strongest": 7, "kinetic_energy_and_motion": "O 64%, N 35%; shifts NO₂ groups"}, {"frequency_cm-1": 127, "symmetry": "E", "area_percent_of_strongest": 25, "kinetic_energy_and_motion": "O 72%, N 28%; shifts NO₂ groups"}, {"frequency_cm-1": 136, "symmetry": "A1", "area_percent_of_strongest": 82, "kinetic_energy_and_motion": "O 94%; turns NO₂ groups"}, {"frequency_cm-1": 160, "symmetry": "E", "area_percent_of_strongest": 29, "kinetic_energy_and_motion": "O 95%; turns NO₂ groups"}, {"frequency_cm-1": 216, "symmetry": "E", "area_percent_of_strongest": 100, "kinetic_energy_and_motion": "N 65%, O 35%; turns NO₂ groups"}, {"frequency_cm-1": 824, "symmetry": "E", "area_percent_of_strongest": "<1", "kinetic_energy_and_motion": "O 80%, N 20%; bends NO₂ groups"}, {"frequency_cm-1": 824, "symmetry": "A1", "area_percent_of_strongest": 25, "kinetic_energy_and_motion": "O 80%, N 20%; bends NO₂ groups"}, {"frequency_cm-1": 1245, "symmetry": "E", "area_percent_of_strongest": "<1", "kinetic_energy_and_motion": "N 63%, O 37%; stretches N–O antisymmetrically"}, {"frequency_cm-1": 1322, "symmetry": "E", "area_percent_of_strongest": 86, "kinetic_energy_and_motion": "N 51%, O 49%; stretches N–O symmetrically"}, {"frequency_cm-1": 1326, "symmetry": "A1", "area_percent_of_strongest": 22, "kinetic_energy_and_motion": "N 51%, O 49%; stretches N–O symmetrically"}], "optical_modes_by_where_symmetry_allows_them": {"Raman": "5A1", "infrared": "6A2", "Raman and infrared": "11E"}, "mean_electronic_permittivity": 4.1}, "structure": {"cell": {"a": 5.564, "c": 7.343}, "sites": [["Tl", "3a", 0.2953, 0, "1/3"], ["N", "3b", 0.3103, 0, "5/6"], ["O", "6c", 0.123, 0.4933, 0.0475]], "relaxed_in": "r²SCAN", "starting_structure": "a calculated one from the Materials Project"}, "ground_state": {"method": "r²SCAN", "program": "dft", "energy_above_hull_meV_per_atom": 143, "magnetic_order": "none"}, "notes_on_the_results": {"notes": ["Its lines under 50 cm⁻¹ aren't counted among the strongest, in the shares or in the efficiencies. They lie close to the laser's own line, and their areas go nearly as the inverse square of an unsure frequency. As calculated, and in percent of the strongest line above 50 cm⁻¹, those areas are 23 at 40, 9 at 42 and 19 at 48 cm⁻¹.", "The line at 1322 cm⁻¹ is 86% as strong as the strongest, so a small error could make them change places.", "With a least direct gap of only 1.92 eV in r²SCAN, the Raman strengths are rough, and in our test a gap of 1.2 eV gave ZnO the wrong strongest line. They grow fast as a gap narrows, so any error in the gap shows in them, and a laser of 2.33 eV that is near the real gap, or above it, gives other strengths, by resonance."]}, "run_times": {"this_property": ["r²SCAN DFPT Γ-point phonons, permittivity and Born charges with their ground state (12 atoms, 100 k-points, further k-points of its own for the field's response): 35 s on 16 vCPUs (AMD EPYC).", "r²SCAN DFPT Raman tensors and χ⁽²⁾ with their ground state (12 atoms, 48 k-points, further k-points of its own for the field's response): 37 s on 16 vCPUs (AMD EPYC).", "Together these used 19 vCPU-minutes."]}}